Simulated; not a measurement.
{"formula": "MgPdCu4", "space_group": "F-43m", "property": "Bader charges", "method": {"name": "r²SCAN, with Bader's analysis of the density", "program": "our DFT code", "known_error": "In our tests on over 100 crystals, our DFT code's and VASP's mean charges of an element differed by 0.01 e in the median, and by about 0.3 e at most, in perchlorates, where our DFT code's match a calculation with all the electrons."}, "notes": ["A Bader charge is not an oxidation state: in a salt it's usually smaller, and in an alloy it also counts how the atoms share the space.", "Our own script averages the atoms' charges, and gives any maximum of the density on a bond between two like atoms of a non-metal or metalloid to those atoms.", "Electrons between the atoms, as in an electride, count as an atom's unless the density has a maximum there."], "structure": {"cell": {"a": 6.813}, "sites": [["Mg", "4a", 0, 0, 0], ["Pd", "4c", 0.25, 0.25, 0.25], ["Cu", "16e", 0.6249, 0.6249, 0.6249]], "relaxed_in": "r²SCAN", "starting_structure": "a calculated one from the Alexandria database"}, "values": {"mean_charges_e": {"Mg": 1.62, "Pd": -0.65, "Cu": -0.24}, "mean_basin_volumes_Å3": {"Mg": 5.6, "Pd": 19.8, "Cu": 13.4}}, "ground_state": {"method": "r²SCAN", "program": "our DFT code", "energy_above_hull_meV_per_atom": 67, "magnetic_order": "none"}, "run_times": {"this_property": ["Our DFT code, r²SCAN single point with Bader charges (6 atoms, 10×10×10 k-mesh): 14 s on 4 vCPUs (AMD EPYC)."]}}